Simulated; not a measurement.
{"material": "amorphous SiO₂/largely crystalline HfO₂ with an oxide layer of 75% Ta and 25% Al", "family": "dipole layers between amorphous silica and largely crystalline hafnia", "design": {"dopant": "Al", "codopant": "Ta", "share": 75}, "added_cations_1e14_per_cm2": {"Al": 1.81, "Ta": 5.44}, "method": "Learned potentials made this structure. NEP89 quenched the two films, and PET-MAD relaxed them, and then, with every mass set to 25 u, melted the middle of the stack at 5000 K, held it at 3200 K for 4.5 ps, cooled it to 1400 K in 9 ps and then to 100 K, and relaxed it. r²SCAN at 500 eV (PAW, Γ point, dipole correction) then relaxed it for up to 12 steps, towards 0.12 eV/Å. Atoms tagged 0 stayed where the potentials put them, and those tagged 2 moved as one body. The undoped stacks' and crystalline oxides' values were calculated beforehand in the DFT code, with the same PAW files. A threshold shift is the vacuum step of a blank, which is the same stack with a layer of HfO₂, less this stack's.", "check_against_measurements": "This method missed its check: for six elements, differences between mean shifts were 0.32 V off, where 0.25 was allowed and predicting no change gives 0.44. That supports a large change's direction, and not its size. The other quantities are unchecked. Measured with Al alone, in other stacks: +40 mV for each 10¹⁴/cm² (Suarez-Segovia et al., IEEE Electron Device Letters), and +0.12 V for 0.56 nm of its oxide (Zheng et al., IEEE Transactions on Electron Devices, 2022).", "limits": "There is no silicon channel, gate metal or fixed charge, and the layer was put at the interface by hand. The potentials have no explicit long-range electrostatics. PET-MAD's energies favour large dipoles more than r²SCAN's do, so it probably exaggerates differences between layers. The slab's free faces can set its gap. The melt's height is fixed by an assumed volume for each oxide, which the added thickness mostly repeats.", "note": "This is one small glass. Its step scatters from glass to glass by 0.6 to 1.2 V, depending on the layer, so only the mean of many is a prediction. A state's shares are as the DFT code divides it among the atoms, and another division would give other shares.", "zero_of_the_shifts": "The blank only adds HfO₂ to HfO₂, which should shift nothing, yet its vacuum step lies 0.26 ± 0.05 V from that of the stack with no layer, for an unknown cause. So the zero of these shifts is unsure by about that much, and those from the blank were mostly more negative than the measured ones.", "threshold_shift_of_all_cells_V": {"mean": 0.017, "standard_error": 0.079, "cells": 126, "mean_from_the_stack_with_no_layer": 0.278}, "r2SCAN": {"vacuum_step_hafnia_less_silica_eV": 0.244, "slab_gap_eV": 3.192, "highest_filled_state_shares": {"O": 0.96, "Si": 0.0, "Hf": 0.04, "Ta": 0.0, "Al": 0.0}, "lowest_empty_state_shares": {"O": 0.33, "Si": 0.02, "Hf": 0.01, "Ta": 0.64, "Al": 0.0}, "threshold_shift_V": -2.63, "largest_force_left_eV_per_angstrom": 0.067, "dopants": {"Al": {"effective_coordination_number": 5.15, "oxygen_bond_angstrom": 1.897, "share_of_its_oxygens_on_Si": 0.22, "share_of_its_oxygens_on_Hf": 0.56}, "Ta": {"effective_coordination_number": 5.04, "oxygen_bond_angstrom": 1.939, "share_of_its_oxygens_on_Si": 0.29, "share_of_its_oxygens_on_Hf": 0.5}}, "Si_O_Si_bridges": 41, "oxygens_on_one_Si": 13, "O_O_bonds": 0}, "structure_from_the_learned_potentials": {"cell_angstrom": [10.5, 10.5, 30.0], "elements": "O Si Si Si O O O Si O O O Si Si O Si O Si Si Si O Si O O Si O O O Si Si O O O O O Si O O Si O O Si O O O O Si O O Si O O O O Si O Si O O O Si Si O O Si O O O O O O O O Hf O O Hf O O O O Hf O O Hf Hf O Hf O O O Hf O Hf O O O O O Hf O Hf O O O Hf O O Hf O O Hf Hf O O Hf O O O O Hf Hf O O O O Hf O Hf O O Hf O O O Hf O O O Hf O Hf O O Hf O O Ta O Ta O Al O O O O O O O O O Ta O O O Ta Al Ta Ta O O", "tags": "11100011111001000110111001011001110001011000001100101011000001110010000121212211121221122211111221212111221211112122221122111122221211222222112111111111111111111111111111", "positions_angstrom": [[2.849, 1.908, 11.235], [3.609, 3.297, 11.638], [6.419, 7.36, 9.388], [1.159, 3.825, 6.242], [6.919, 7.622, 6.258], [6.469, 1.469, 6.479], [10.186, 3.977, 10.095], [6.021, 7.66, 11.802], [6.974, 8.464, 12.754], [7.809, 0.244, 11.668], [5.54, 8.544, 10.309], [8.874, 3.632, 6.568], [10.361, 4.846, 8.743], [1.06, 10.42, 15.472], [3.841, 4.795, 6.046], [1.033, 4.197, 7.829], [7.846, 0.888, 7.157], [7.336, 1.039, 10.293], [4.695, 10.031, 10.154], [4.77, 3.497, 5.647], [5.842, 3.626, 13.657], [9.967, 1.203, 10.197], [2.154, 0.373, 13.263], [8.081, 8.376, 7.142], [1.217, 0.791, 8.479], [5.431, 5.171, 13.936], [1.856, 8.238, 7.66], [0.114, 9.077, 15.335], [0.447, 0.034, 9.656], [8.982, 2.022, 6.861], [10.392, 9.069, 9.111], [5.029, 3.004, 12.399], [4.641, 7.042, 12.325], [5.502, 2.869, 15.067], [2.26, 1.358, 7.376], [3.602, 4.779, 7.645], [3.718, 9.927, 8.869], [9.476, 2.662, 10.763], [2.317, 4.683, 5.454], [7.861, 2.576, 10.473], [2.308, 0.695, 14.827], [7.567, 8.204, 8.701], [1.594, 2.268, 6.227], [10.159, 4.002, 5.616], [4.715, 6.122, 5.724], [6.066, 3.047, 6.53], [2.728, 4.13, 12.698], [5.719, 0.756, 10.146], [0.318, 7.854, 8.135], [0.245, 6.421, 8.909], [1.426, 10.163, 10.872], [8.157, 9.908, 6.6], [9.772, 9.259, 16.776], [4.162, 3.597, 8.587], [9.766, 2.74, 12.332], [4.506, 6.482, 13.863], [7.372, 3.883, 6.006], [3.384, 2.216, 8.188], [7.768, 0.681, 8.742], [3.17, 9.232, 7.493], [5.41, 7.195, 6.734], [3.971, 3.949, 10.16], [6.768, 6.601, 10.765], [2.549, 0.408, 11.746], [5.585, 6.609, 8.249], [2.811, 0.039, 6.6], [3.894, 10.013, 11.529], [9.612, 7.793, 7.014], [8.996, 4.578, 7.89], [4.389, 8.449, 6.802], [5.712, 3.369, 8.102], [3.05, 6.228, 14.494], [4.144, 0.03, 24.118], [7.853, 6.948, 15.92], [5.616, 0.031, 22.733], [3.202, 0.758, 20.485], [2.851, 8.788, 24.49], [8.136, 7.029, 22.538], [6.168, 0.434, 14.028], [6.843, 1.324, 16.478], [0.398, 1.565, 19.157], [8.139, 3.53, 22.54], [9.397, 1.962, 20.406], [4.144, 3.531, 24.12], [6.728, 5.283, 23.024], [4.846, 7.371, 19.922], [0.635, 5.064, 19.002], [5.611, 7.032, 22.731], [0.045, 1.78, 24.541], [0.044, 8.782, 24.543], [3.496, 3.282, 18.153], [2.502, 4.81, 16.57], [7.937, 3.497, 20.396], [6.951, 1.672, 20.95], [1.508, 5.443, 20.838], [2.89, 0.032, 22.532], [5.292, 8.779, 24.546], [10.166, 5.34, 17.172], [9.396, 3.53, 24.121], [8.224, 3.67, 15.77], [1.477, 5.285, 23.019], [1.47, 1.618, 20.908], [1.421, 3.266, 18.571], [1.872, 8.565, 20.532], [1.481, 1.783, 23.017], [0.36, 7.034, 22.728], [9.655, 1.408, 17.438], [6.731, 1.781, 23.026], [3.754, 5.114, 19.307], [9.458, 4.622, 19.814], [2.655, 6.911, 16.548], [5.923, 8.953, 19.261], [5.616, 3.532, 22.734], [6.991, 9.116, 20.882], [1.48, 8.783, 23.016], [0.365, 0.032, 22.727], [0.042, 5.282, 24.543], [5.289, 5.282, 24.546], [7.465, 5.067, 17.93], [5.647, 5.727, 18.903], [9.394, 7.031, 24.12], [8.142, 0.025, 22.54], [7.426, 2.656, 18.601], [1.817, 6.775, 18.529], [3.709, 0.098, 15.412], [8.332, 0.22, 20.531], [2.888, 3.533, 22.536], [9.398, 0.029, 24.12], [8.102, 5.283, 24.494], [8.105, 1.783, 24.495], [0.922, 8.784, 18.753], [2.848, 5.287, 24.49], [5.212, 7.711, 14.666], [6.575, 5.024, 20.578], [6.729, 8.781, 23.024], [2.884, 7.04, 22.534], [0.363, 3.533, 22.728], [2.852, 1.784, 24.489], [4.141, 7.033, 24.119], [5.292, 1.781, 24.546], [2.926, 6.774, 20.392], [7.612, 10.194, 18.597], [8.102, 8.78, 24.496], [2.036, 4.202, 14.633], [4.246, 1.588, 17.218], [7.418, 9.454, 15.598], [9.042, 3.026, 14.104], [9.799, 7.436, 18.746], [6.86, 3.261, 16.983], [2.298, 2.298, 15.046], [3.664, 10.32, 17.534], [2.611, 8.83, 17.435], [6.877, 7.475, 18.195], [9.549, 9.218, 14.095], [4.335, 10.101, 19.323], [5.237, 4.146, 17.5], [5.343, 9.44, 17.17], [10.14, 10.13, 19.615], [3.957, 2.387, 19.839], [0.098, 4.058, 14.492], [8.377, 0.172, 16.961], [7.42, 3.614, 13.287], [2.06, 0.405, 18.675], [4.697, 6.812, 17.002], [8.74, 6.429, 17.513], [5.252, 1.109, 15.521], [6.182, 7.962, 16.25], [7.768, 10.125, 13.572], [1.009, 7.738, 15.558], [8.784, 1.194, 14.481]]}, "structure_after_r2SCAN": {"cell_angstrom": [10.5, 10.5, 30.0], "elements": "O Si Si Si O O O Si O O O Si Si O Si O Si Si Si O Si O O Si O O O Si Si O O O O O Si O O Si O O Si O O O O Si O O Si O O O O Si O Si O O O Si Si O O Si O O O O O O O O Hf O O Hf O O O O Hf O O Hf Hf O Hf O O O Hf O Hf O O O O O Hf O Hf O O O Hf O O Hf O O Hf Hf O O Hf O O O O Hf Hf O O O O Hf O Hf O O Hf O O O Hf O O O Hf O Hf O O Hf O O Ta O Ta O Al O O O O O O O O O Ta O O O Ta Al Ta Ta O O", "tags": "11100011111001000110111001011001110001011000001100101011000001110010000121212211121221122211111221212111221211112122221122111122221211222222112111111111111111111111111111", "positions_angstrom": [[2.752, 1.899, 11.129], [3.473, 3.294, 11.579], [6.405, 7.377, 9.386], [1.159, 3.825, 6.242], [6.919, 7.622, 6.258], [6.469, 1.469, 6.479], [10.189, 3.97, 10.09], [5.901, 7.659, 11.771], [6.824, 8.491, 12.716], [7.7, 0.281, 11.625], [5.518, 8.576, 10.27], [8.874, 3.632, 6.568], [10.361, 4.846, 8.743], [0.824, 10.478, 15.331], [3.841, 4.795, 6.046], [1.033, 4.197, 7.829], [7.846, 0.888, 7.157], [7.285, 1.082, 10.263], [4.687, 10.068, 10.143], [4.77, 3.497, 5.647], [5.669, 3.63, 13.583], [9.973, 1.203, 10.213], [2.039, 0.396, 13.176], [8.081, 8.376, 7.142], [1.217, 0.791, 8.479], [5.254, 5.184, 13.819], [1.856, 8.238, 7.66], [-0.099, 9.12, 15.23], [0.435, 0.033, 9.65], [8.982, 2.022, 6.861], [10.392, 9.069, 9.111], [4.869, 2.961, 12.349], [4.488, 7.042, 12.203], [5.283, 2.897, 14.989], [2.26, 1.358, 7.376], [3.602, 4.779, 7.645], [3.718, 9.927, 8.869], [9.449, 2.663, 10.756], [2.317, 4.683, 5.454], [7.846, 2.607, 10.397], [2.099, 0.735, 14.736], [7.567, 8.204, 8.701], [1.594, 2.268, 6.227], [10.159, 4.002, 5.616], [4.715, 6.122, 5.724], [6.066, 3.047, 6.53], [2.56, 4.129, 12.596], [5.671, 0.819, 10.064], [0.318, 7.854, 8.135], [0.245, 6.421, 8.909], [1.436, 10.102, 10.82], [8.157, 9.908, 6.6], [9.595, 9.321, 16.684], [4.162, 3.597, 8.587], [9.648, 2.734, 12.332], [4.31, 6.486, 13.747], [7.372, 3.883, 6.006], [3.384, 2.216, 8.188], [7.768, 0.681, 8.742], [3.17, 9.232, 7.493], [5.41, 7.195, 6.734], [3.91, 3.97, 10.135], [6.697, 6.609, 10.763], [2.514, 0.407, 11.69], [5.585, 6.609, 8.249], [2.811, 0.039, 6.6], [3.898, 10.059, 11.524], [9.612, 7.793, 7.014], [8.996, 4.578, 7.89], [4.389, 8.449, 6.802], [5.712, 3.369, 8.102], [2.849, 6.24, 14.357], [3.776, 0.095, 23.972], [7.63, 7.001, 15.829], [5.248, 0.096, 22.587], [2.827, 0.704, 20.352], [2.483, 8.852, 24.344], [7.768, 7.094, 22.393], [5.954, 0.466, 13.954], [6.602, 1.352, 16.389], [0.081, 1.614, 19.022], [7.771, 3.595, 22.394], [9.082, 2.027, 20.264], [3.776, 3.595, 23.975], [6.36, 5.348, 22.878], [4.511, 7.427, 19.751], [0.364, 5.104, 18.854], [5.243, 7.096, 22.585], [-0.323, 1.845, 24.395], [-0.324, 8.846, 24.397], [3.21, 3.284, 18.108], [2.221, 4.861, 16.449], [7.637, 3.551, 20.27], [6.635, 1.734, 20.807], [1.169, 5.518, 20.684], [2.522, 0.096, 22.386], [4.924, 8.844, 24.4], [9.905, 5.408, 17.01], [9.028, 3.595, 23.975], [7.957, 3.697, 15.686], [1.109, 5.35, 22.873], [1.138, 1.651, 20.757], [1.134, 3.301, 18.442], [1.602, 8.67, 20.37], [1.113, 1.847, 22.872], [-0.008, 7.098, 22.582], [9.374, 1.492, 17.293], [6.363, 1.845, 22.88], [3.433, 5.14, 19.202], [9.129, 4.693, 19.565], [2.399, 6.956, 16.431], [5.624, 9.0, 19.122], [5.248, 3.596, 22.588], [6.646, 9.18, 20.746], [1.112, 8.848, 22.87], [-0.003, 0.097, 22.581], [-0.326, 5.347, 24.397], [4.921, 5.347, 24.401], [7.123, 5.097, 17.772], [5.328, 5.766, 18.778], [9.026, 7.096, 23.974], [7.774, 0.089, 22.394], [7.099, 2.68, 18.499], [1.527, 6.84, 18.385], [3.478, 0.121, 15.338], [8.012, 0.284, 20.408], [2.52, 3.598, 22.39], [9.031, 0.093, 23.974], [7.734, 5.348, 24.348], [7.737, 1.848, 24.349], [0.616, 8.853, 18.582], [2.48, 5.352, 24.344], [5.012, 7.719, 14.54], [6.258, 5.074, 20.433], [6.361, 8.846, 22.878], [2.516, 7.105, 22.388], [-0.005, 3.598, 22.582], [2.484, 1.848, 24.343], [3.773, 7.098, 23.973], [4.924, 1.845, 24.4], [2.605, 6.842, 20.269], [7.328, 10.234, 18.47], [7.734, 8.845, 24.351], [1.819, 4.238, 14.539], [4.001, 1.626, 17.113], [7.221, 9.481, 15.498], [8.841, 3.059, 14.082], [9.504, 7.48, 18.634], [6.552, 3.304, 16.888], [2.082, 2.336, 14.945], [3.4, 10.357, 17.394], [2.358, 8.867, 17.287], [6.586, 7.51, 18.081], [9.338, 9.255, 13.997], [4.037, 10.147, 19.154], [4.918, 4.172, 17.409], [5.1, 9.49, 17.003], [9.827, 10.182, 19.47], [3.616, 2.348, 19.76], [-0.117, 4.12, 14.438], [8.132, 0.211, 16.853], [7.242, 3.605, 13.19], [1.726, 0.425, 18.505], [4.442, 6.846, 16.857], [8.466, 6.434, 17.432], [5.032, 1.116, 15.452], [5.946, 7.983, 16.15], [7.577, 10.165, 13.532], [0.787, 7.776, 15.4], [8.571, 1.221, 14.458]]}, "run_times": ["melt and quench of 2 cells with the learned potential PET-MAD, 64 runs (170 atoms): 2,696 to 5,265 s each on 4 vCPUs (AMD EPYC, Intel Xeon).", "r²SCAN relaxation, 128 runs (170 atoms): 122 to 1,030 s each on 16 vCPUs (AMD EPYC, Intel Xeon).", "HSE06 single point, 4 runs (170 atoms): 577 to 1,175 s each on 16 vCPUs (Intel Xeon)."]}